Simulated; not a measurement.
{"material": "amorphous Hf₅₁La₃₇Ti₁₂ oxide", "nominal_atomic_percent": {"Hf": 18.12, "La": 13.14, "O": 64.48, "Ti": 4.26}, "how_its_cells_were_made": "The learned potential PET-MAD-S 1.6 cooled 6 melts of about 101 atoms (starting temperature 4300 to 4500 K) at 96 to 290 K/ps, with its pressure corrected to DFT's, to 45% of their starting temperature, and then to 300 K in a few ps. VASP, in r²SCAN+rVV10 without spin, then relaxed each glass's atoms and volume at 0 K. Springs kept the hot anions from pairing. So fast a quench leaves more disorder than a real glass has, and the composition may really crystallise or unmix.", "cell": "Number 5 of 6. One cell's values scatter about the glass's.", "atoms_in_the_cell": {"Hf": 18, "La": 12, "O": 64, "Ti": 5}, "structure": {"method": "A learned potential's quench, last relaxed in r²SCAN+rVV10 by our DFT code.", "cubic_cell_side_angstrom": 11.12, "positions_angstrom": {"Hf": [[3.87, 8.18, 5.13], [4.23, 7.58, 8.27], [6.21, 3.14, 9.12], [0.02, 1.43, 5.69], [0.34, 2.49, 0.49], [1.43, 1.74, 8.57], [7.74, 6.76, 9.41], [9.82, 6.61, 6.23], [8.73, 3.7, 4.52], [7.05, 1.09, 6.56], [8.18, 9.47, 0.8], [9.48, 0.54, 8.86], [3.63, 2.24, 0.76], [5.34, 8.46, 0.11], [0.64, 6.81, 9.52], [4.68, 0.04, 9.6], [8.55, 0.51, 3.8], [2.87, 4.53, 9.7]], "La": [[7.16, 8.79, 6.45], [9.93, 5.66, 0.97], [9.66, 4.12, 8.55], [5.95, 5.17, 6.48], [7.27, 6.81, 3.13], [3.56, 0.31, 6.11], [0.14, 8.32, 3.63], [2.08, 4.85, 6.16], [2.76, 6.44, 1.82], [5.11, 10.67, 2.43], [8.11, 1.88, 0.67], [1.83, 9.8, 11.0]], "O": [[8.58, 7.58, 4.92], [0.18, 0.93, 10.01], [6.68, 2.98, 7.12], [1.01, 5.07, 10.56], [7.35, 8.42, 10.39], [4.26, 10.0, 4.34], [8.24, 10.82, 7.55], [10.84, 3.25, 4.74], [8.99, 10.82, 10.62], [0.0, 11.04, 7.28], [4.21, 3.85, 5.3], [8.83, 1.75, 5.54], [0.13, 3.87, 1.9], [7.27, 10.73, 4.99], [8.16, 2.33, 3.06], [10.42, 11.11, 4.17], [8.73, 4.85, 6.24], [5.09, 6.6, 10.46], [9.72, 6.42, 9.89], [0.2, 5.96, 5.01], [5.73, 7.37, 4.89], [9.31, 8.25, 1.85], [7.7, 11.01, 2.08], [3.77, 8.65, 1.28], [3.62, 0.24, 0.4], [2.64, 6.44, 8.99], [2.83, 0.29, 8.65], [1.88, 1.72, 1.74], [1.58, 0.86, 4.39], [4.64, 4.33, 8.58], [7.39, 4.82, 8.95], [7.48, 6.02, 0.53], [4.83, 1.98, 10.12], [3.8, 4.32, 0.41], [2.13, 2.6, 10.42], [5.58, 1.51, 5.05], [1.8, 1.88, 6.56], [2.16, 4.62, 3.65], [2.23, 9.37, 6.1], [9.17, 5.13, 3.25], [5.54, 0.5, 7.81], [1.79, 3.73, 8.22], [9.77, 3.35, 10.86], [6.12, 7.08, 8.04], [6.69, 4.19, 4.38], [10.78, 8.46, 6.04], [10.54, 2.17, 7.77], [2.52, 7.58, 3.82], [6.5, 3.54, 0.08], [1.14, 7.68, 0.17], [5.29, 5.73, 2.14], [1.11, 10.04, 2.19], [0.03, 5.89, 7.7], [6.48, 8.68, 1.83], [3.67, 6.57, 6.54], [6.0, 10.47, 11.02], [10.43, 1.21, 1.69], [8.05, 1.94, 9.21], [4.09, 9.11, 9.67], [8.64, 7.41, 7.72], [4.77, 2.16, 2.45], [0.47, 6.37, 2.45], [4.65, 9.04, 6.95], [0.91, 8.74, 8.81]], "Ti": [[0.75, 9.38, 7.11], [5.25, 3.02, 4.12], [0.44, 4.76, 3.5], [0.77, 0.56, 2.78], [5.79, 5.22, 0.51]]}}, "density": {"method": "The volume that VASP's r²SCAN+rVV10 gave after the learned potential's quench.", "known_error": "It was 4% from the measured density (root mean square) in 45 oxide glasses and dense films.", "g_per_cm3": 7.42}, "thermal_conductivity": {"method": "Calculated by the harmonic theory of Allen and Feldman, in r²SCAN+rVV10 without spin, by our plane-wave PAW DFT code. That relaxed the cell's atoms again at its volume, to 0.003 eV/Å, and found its force constants by perturbation theory, at 500 eV and Γ. They were interpolated to 4×4×4 wavevectors, with the long-ranged forces of the Born charges. A mode's diffusivity sums its couplings to the others by the heat flux, and we gave that sum's delta function a Gaussian's standard deviation of 1 meV, which is four spacings of the lower half of the modes. The modes have Bose–Einstein statistics, and the structure is frozen at every temperature. Anharmonicity, the long free paths of sound waves, any electrons' heat and a film's interfaces are left out.", "known_error": "It usually reads low, and it failed its check on films. For about 55 bulk oxide glasses at room temperature, it gave a median 0.8 of the measured value, and 0.65 to 1.1 for eight in ten. About a quarter of those were measured as diffusivities, which we multiplied by our own heat capacities. For 19 oxide and nitride films the median was 0.8 too, but that range was 0.5 to 1.6, and it predicted the changes between one laboratory's films no better than assuming none. In–Zn and In–Ga–Zn oxides read 0.45 to 0.75, and no oxide of Hf or Zr could be checked. Other temperatures are nearly unchecked, and the cold values can be much lower still, as Si₃N₄'s was at 100 K.", "cautions": ["Some of these results are doubtful; see the notes after them."], "at_300_k_w_per_m_k": 0.79, "along_x_y_and_z_at_300_k_w_per_m_k": [0.763, 0.76, 0.847], "by_temperature_w_per_m_k": {"100 K": 0.416, "150 K": 0.559, "200 K": 0.664, "250 K": 0.738, "300 K": 0.79, "400 K": 0.854, "500 K": 0.89, "600 K": 0.911}, "notes_on_the_results": {"cautions": ["In this cell, some interpolated modes away from Γ are imaginary, and are left out."]}}, "dielectric_response": {"method": "Perturbation theory in r²SCAN+rVV10 by our DFT code, on a shifted 2×2×2 mesh, with the ions' part from the harmonic modes at Γ. One soft mode can dominate that part in a cell.", "known_error": "These weren't themselves checked against measurements. In 356 oxide cells both constants were a median 2% above those of a method in VASP, whose static constant erred by about 25% against measured oxides. That one was 1.6 to 1.8 times too high for five of nine films with much La or Zr, and only 0.4 to 0.6 of the four highest measured constants, those of Nb₂O₅, SrTa₂O₆, LaLuO₃ and a bismuth borate.", "electronic_dielectric_constant": 4.29, "static_dielectric_constant": 22.7, "mean_born_charges_e": {"Hf": 4.97, "La": 4.27, "O": -2.53, "Ti": 4.28}}, "notes_on_the_results": {"remarks": ["1 of the 6 melts showed Bragg peaks at first, and ended amorphous only when cooled again, faster."]}, "run_times": ["r²SCAN+rVV10 relaxation, perturbation theory with a field and Allen–Feldman sums in our DFT code (99 atoms): 865 s on 16 vCPUs (AMD EPYC)."]}